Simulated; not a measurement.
{"formula": "Cu5Au6", "space_group": "Immm", "property": "relaxed structure and formation energy", "method": {"name": "r²SCAN", "program": "our DFT code", "known_error": "On alloys and other crystals with few anions or none in our tests, it missed measured formation enthalpies by 0.05 eV per atom and volumes by 1.5% on average. Its competing phases and elements may have used any of our builds. Put on one zero, their energies agreed within 0.13 meV per atom in nine of ten, but about one magnetic run in fifty ended in another state."}, "notes": ["A learned potential took the relaxation's first steps, and DFT finished it. No distortion of lower symmetry was looked for, except any that an order of spins or orbitals brings, so the crystal may be unstable against one.", "The values with spin–orbit coupling rest on a further run, with no atom moved. All the others leave it out. In our tests on six compounds, our DFT code and VASP differed by 0.01 eV per atom on average in the coupling's effect on the formation energy.", "The hull is built from a list of measured and predicted phases of these elements, in the same method. Most of those were relaxed by a learned potential and then loosely by DFT, which in a few left the potential's cell as it was.", "In our tests the cohesive energies of 22 transition metals missed by 0.4 eV per atom on average, and a compound carries its elements' errors in proportion.", "The states at the Fermi level are averaged over about 0.1 eV.", "A label such as Cu1 counts that element's sites, in the structure's order.", "The formation energy is relative to fcc Cu and fcc Au.", "Our list of phases has no other structure of this formula, so none was compared."], "structure": {"cell": {"a": 4.073, "b": 6.804, "c": 12.139}, "sites": [["Cu", "2a", 0, 0, 0], ["Cu", "4i", 0, 0, 0.3221], ["Cu", "4j", 0.5, 0, 0.1595], ["Au", "4h", 0, 0.2267, 0.5], ["Au", "8l", 0, 0.262, 0.1621]], "relaxed_in": "r²SCAN", "before_relaxation": {"source": "a calculated one from the Alexandria database", "space_group": "Immm", "cell": {"a": 4.108, "b": 7.002, "c": 12.158}, "sites": [["Cu", "2a", 0, 0, 0], ["Cu", "4i", 0, 0, 0.3213], ["Cu", "4j", 0.5, 0, 0.1584], ["Au", "4h", 0, 0.2251, 0.5], ["Au", "8l", 0, 0.2623, 0.1626]]}}, "values": {"formation_energy_eV_per_atom": -0.021, "energy_above_hull_meV_per_atom": 31, "cohesive_energy_eV_per_atom": 3.66, "band_gap_eV": 0.0, "states_at_fermi_level_per_eV_per_atom": 0.3, "unenhanced_sommerfeld_coefficient_mJ_per_K2_per_mol_of_atoms": 0.7, "density_g_per_cm3": 14.8, "volume_Å3_per_atom": 15.29, "magnetic_order": "none", "formation_energy_with_spin_orbit_eV_per_atom": -0.032, "band_gap_with_spin_orbit_eV": 0.0, "states_at_fermi_level_with_spin_orbit_per_eV_per_atom": 0.3, "dimensions_of_bonding": 3, "is_polar": false, "nearest_neighbours_Å": {"Cu–Au": 2.61}, "neighbours": {"Cu1": "8 Au (4 at 2.66 and 4 at 2.76 Å) and 4 Cu at 2.81 Å [cuboctahedron]", "Cu2": "8 Au (4 at 2.61, 2 at 2.64 and 2 at 2.65 Å) and 2 Cu at 2.84 Å", "Cu3": "8 Au (2 at 2.68, 2 at 2.70 and 4 at 2.71 Å) and 4 Cu (2 at 2.81 and 2 at 2.84 Å) [cuboctahedron]", "Au1": "6 Cu (2 at 2.65, 2 at 2.68 and 2 at 2.76 Å) and 5 Au (4 at 2.83 and 1 at 3.09 Å)", "Au2": "7 Cu at 2.61 to 2.71 Å and 5 Au (2 at 2.83, 2 at 2.95 and 1 at 3.24 Å)"}, "lowest_mixture_of_other_formulas": [{"formula": "CuAu", "space_group": "P4/mmm", "share_of_atoms": 0.545, "formation_energy_eV_per_atom": -0.055, "structure_is_from": "the Materials Project"}, {"formula": "Cu2Au3", "space_group": "I4/mmm", "share_of_atoms": 0.455, "formation_energy_eV_per_atom": -0.05, "structure_is_from": "Alexandria"}], "energy_above_that_mixture_meV_per_atom": 31}, "notes_on_the_results": {"notes": ["The relaxed crystal is itself among the listed phases, one from Alexandria.", "No lower state came from starting with parallel spins."]}, "run_times": {"relaxation_and_ground_state": ["The learned potential PET-MAD, first guess at the structure, which DFT may not use (11 atoms): 13 s on 4 vCPUs (AMD EPYC).", "Our DFT code, r²SCAN single point, 5 runs (11 atoms): from 7 s (72 k-points, spin-polarised) to 20 s (192 k-points, spin-polarised, light settings) on 4 vCPUs, summing to 73 s.", "Our DFT code, r²SCAN relaxation (11 atoms, 243 k-points, 8 steps): 90 s on 4 vCPUs (Intel Xeon).", "Our DFT code, r²SCAN single point with band energies (11 atoms, 300 k-points, bands at 233 k-points): 75 s on 4 vCPUs (Intel Xeon Platinum 8175M).", "Our DFT code, r²SCAN single point with density of states (11 atoms, 135 k-points, 1,080-point k-mesh for the density of states): 12 s on 16 vCPUs (AMD EPYC).", "Our DFT code, r²SCAN+SOC single point with density of states (11 atoms, 135 k-points, 1,080-point k-mesh for the density of states): 49 s on 16 vCPUs (AMD EPYC).", "Together these used 33 vCPU-minutes."]}}